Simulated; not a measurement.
{"series": "COOH* → CO2* + H* on Mo(110)", "what_changes": "the layer that covers the face", "about": "These values are gathered from the members' own records, and the series may have further members that aren't given here. A pair of members is compared in the methods that have both. The methods disagree on it if two put it in opposite orders, each by more than any stated margin, and it's otherwise too close to tell if one is within that margin. Signs are counted likewise. A percentage is null where the mean size is within the margin. Agreement between methods doesn't show that they're right.", "quantities": [{"quantity": "the top above the reactants, in eV", "methods_and_checks": ["Plane-wave PAW DFT. rev-vdW-DF2 made the structures and vibrations, from starts that learned potentials proposed, and r²SCAN+rVV10, optB88-vdW and RPBE are single points on those structures. optB88-vdW is close kin to rev-vdW-DF2, so their agreement shows little. RPBE has no dispersion, so it binds large fragments too weakly, to the slab and to each other. A star marks what is adsorbed. Energies are electronic, with no zero-point energy unless they say so. PET-MAD ran with D3 dispersion. A covered cell keeps its whole layer, and no barrier to getting through that is counted. Against 15 barriers of small molecules on Ru, Rh, Ir and NiAl, derived from measurements (three are those of functionals that match molecular beams, one of them RPBE), the mean absolute error was 0.41 eV (46% of the mean size) in rev-vdW-DF2, 0.50 (55%) in r²SCAN+rVV10, 0.35 (39%) in optB88-vdW and 0.16 (18%) in RPBE. On average rev-vdW-DF2 put the 7 from the gas 0.56 eV (77%) too low, the 5 splittings on the surface 0.29 eV (31%) too low and the 3 recombinations 0.28 eV (22%) too high. In rev-vdW-DF2, 29 differences between them of over 0.2 eV (0.87 on average) were 58% off, and 86% had the right sign. So rev-vdW-DF2 missed our pass mark (0.2 eV and 25%, with differences under 50% off and 85% right in sign). RPBE met it. Trends between faces are barely tested. No measured case had a halogen, a precursor or a large ligand, or was on Mo or a silicide. That check is of clean faces. Among spectators only two values were checked, water's binding among O on Ru and CO's barrier to burning among O on Rh (with 0.44 of a layer, against the measured 0.5), and the mean absolute error was 0.18 eV (20% of the mean size) in rev-vdW-DF2, 0.33 (37%) in r²SCAN+rVV10, 0.18 (21%) in optB88-vdW and 0.27 (30%) in RPBE. These are too few for a pass."], "members": [{"member": "none", "rev-vdW-DF2": 0.7, "r²SCAN+rVV10": 0.79, "optB88-vdW": 0.73, "RPBE": 0.82}, {"member": "O*, 12 in the cell, or 10.7 a nm²", "note": "Its own record lists doubts. ", "r²SCAN+rVV10": 1.82, "optB88-vdW": 1.77, "RPBE": 1.92}]}]}